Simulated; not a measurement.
{"formula": "Au6Ge2Bi", "space_group": "C2/m", "property": "orbital make-up of the electronic states", "method": {"name": "r²SCAN, with Löwdin's projections of the states", "program": "our DFT code", "known_error": "In our tests on 61 crystals, our DFT code and VASP agreed within 0.05 eV on a centre and 1 point on a share nine times in ten, but another choice of orbitals often changes a share by 10 to 60% of itself, and typically moves a centre by 0.1 eV, or by 0.3 for an early metal's d and 0.7 for a metal's p."}, "notes": ["Our DFT code projects the states on free atoms' orbitals, made orthogonal by Löwdin's method, and our own script averages over energy, so counts and shares are approximate.", "A shell's centre is the mean energy of the middle 80% of its filled states, over all its element's atoms, and its marks are the means around their 10% and 90% points. Its count includes its share of the bonds, so a formally empty shell has one too.", "Energies are from the Fermi level, and states are counted down to −12 eV, or −17 for Ge 4s, Ge 4p, Bi 6s and Bi 6p. A shell may have gaps between its marks, so its centre is a mean and needn't be a level. Weight in a distant band can pull a mark far out, and the centre too.", "Densities of states are of both spins, and are converged to about 5%, except beside narrow peaks and in dips. Those at the Fermi level are averaged over about 0.1 eV, so beside a steep edge they take in its tail.", "The rest of the states lies in shells that aren't named, such as most elements' outer s, or in no orbital, as between the atoms. Most metals' empty p shells aren't projected on, so their neighbours' counts and shares take in part of that weight.", "These states are calculated without spin–orbit coupling, which would split Au 5d and Bi 6p."], "structure": {"cell": {"a": 10.864, "b": 3.956, "c": 8.733, "beta": 101.97}, "sites": [["Au", "4i", 0.024, 0, 0.6683], ["Au", "4i", 0.2861, 0, 0.904], ["Au", "4i", 0.2951, 0, 0.3289], ["Ge", "4i", 0.3675, 0, 0.6313], ["Bi", "2a", 0, 0, 0]], "relaxed_in": "r²SCAN", "starting_structure": "a calculated one from the Alexandria database"}, "values": {"filled_shells": {"Au 5d": {"electrons_per_atom": 9.7, "centre_eV": -4.62, "lower_mark_eV": -6.1, "upper_mark_eV": -3.0}, "Ge 4s": {"electrons_per_atom": 1.7, "centre_eV": -8.35, "lower_mark_eV": -10.6, "upper_mark_eV": -1.6}, "Ge 4p": {"electrons_per_atom": 2.7, "centre_eV": -3.94, "lower_mark_eV": -7.0, "upper_mark_eV": -0.6}, "Bi 6s": {"electrons_per_atom": 2.0, "centre_eV": -11.01, "lower_mark_eV": -12.1, "upper_mark_eV": -4.2}, "Bi 6p": {"electrons_per_atom": 3.1, "centre_eV": -3.35, "lower_mark_eV": -6.4, "upper_mark_eV": -0.5}}, "states_at_the_fermi_level_per_eV_per_atom": 0.35, "mean_states_per_eV_per_atom_in_ranges_from_the_fermi_level": {"−1.5 to 0 eV": 0.37, "−0.3 to 0 eV": 0.38, "0 to 0.3 eV": 0.35, "0 to 1.5 eV": 0.36}, "shares_at_the_fermi_level_percent": {"Ge 4p": 29, "Au 5d": 19, "Bi 6p": 18, "Ge 4s": 6, "Bi 6s": 1, "the rest": 28}, "states_at_the_fermi_level_per_eV_per_atom_of_its_element": {"Au 5d": 0.098, "Ge 4s": 0.087, "Ge 4p": 0.46, "Bi 6s": 0.022, "Bi 6p": 0.58}}, "ground_state": {"method": "r²SCAN", "program": "our DFT code", "energy_above_hull_meV_per_atom": 78, "magnetic_order": "none"}, "notes_on_the_results": {"notes": ["Within 1.5 eV of the Fermi level the density of states, per eV and atom and averaged over about 0.1 eV, is highest (0.41) at −0.75 eV. Within 1.5 eV of the Fermi level it is lowest (0.34) at −0.45 eV."]}, "run_times": {"this_property": ["Our DFT code, r²SCAN single point with density of states (9 atoms, 400 k-points, 2,592-point k-mesh for the density of states): 53 s on 16 vCPUs (AMD EPYC)."]}}